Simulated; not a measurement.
{"film": "amorphous HfSiO₄", "guest": "Fe", "charge": "+2", "method": "Plane-wave PAW DFT in our DFT code, at Γ, in fixed periodic cells with one added atom of the guest. Many starts were proposed by a learned potential, and r²SCAN found every structure here, with a cutoff of 330 eV, coarse grids and a held total spin. Energies are single points at those structures, with a free spin and the program's search for lower electronic states, in r²SCAN, r²SCAN+rVV10 and PBEsol at 570 eV, and in HSE06 and DD-PBE0 at 510 eV. (The cutoffs are smooth, and the program's warnings quote their upper ends, 10% higher.) Another method may prefer another site, spin or path than r²SCAN's. DD-PBE0 is PBE0 with 1/ε∞ of exact exchange, here 0.33. A full shell with a wide gap was tested for a magnetic state only in r²SCAN. There is no spin–orbit coupling, and no thermal or zero-point term. A cell's highest filled and lowest empty Kohn–Sham levels are given where they lie at the guest, shifted for its images, which can put them outside the gap.", "cells": "The film is modelled by 6 periodic cells, with no surface, which were chosen from 8 for a low energy, a wide gap and few dangling bonds. First the learned potential PET-MAD-S 1.6 quenched them from the melt at a median rate of about 70 K/ps, with springs to keep hot anions from pairing. r²SCAN, in an earlier build of our DFT code, then aged each by keeping whichever of over 100 local disturbances lowered it, and r²SCAN+rVV10 relaxed it to zero stress. This record uses 3 of them.", "check_against_measurements": "This film and charge haven't been checked. In the method's main check, which it missed, singly charged ions' barriers in SiO₂ and As₂Se₃ were about a quarter too low. Six looser comparisons were from 56% too low to 31% too high, and four disputed or doubtful measurements were missed by factors of 2 to 9.", "known_errors": "Cells' barriers scatter by a median 21% of their mean. A missed chain leaves a barrier too high, and a missed site too low. Searched twice as hard from another seed, 11 barriers under 2.8 eV moved by a mean of 7% (37% at worst). Higher ones are usually too high: 11 moved by a mean of 12% (39% at worst), mostly downwards. The RPA, at r²SCAN's structures, differed from 113 full shells' barriers by a mean of 4%, and VASP's r²SCAN from 14 barriers by 1%. In cells four times as large, 9 barriers at charge +1 moved by a mean of 1.4%, and 3 other saddles weren't found again. Real films have rarer and deeper traps, and other defects, than a few small cells do.", "film_alone": {"atoms_in_a_cell": {"Hf": 18, "O": 72, "Si": 18}, "density_g_per_cm3": 5.52, "r²SCAN_permittivity_at_Γ_as_a_median_of_three_cells": {"static": 8.7, "optical": 3.03}, "gap_at_Γ_eV": {"r²SCAN": 4.81, "r²SCAN+rVV10": 4.77, "PBEsol": 4.25, "HSE06": 5.96, "DD-PBE0": 7.52}}, "definitions": "A cell's barrier is the highest top on the lowest chain of hops found that takes the guest from its lowest site to a site at least 10 Å away, and counts from the lowest site. The search, in r²SCAN, pulled the guest from the low sites in many directions, ran elastic bands between some of them, converged the saddles that mattered, and relaxed to both sides of each. The other methods were run only at the first site and r²SCAN's one or two highest tops, so they can miss their own highest. It's that atom's own barrier, with no field and no other defect. The charge is the whole cell's, and the barrier has no correction for its images. The film's strain energy is that of its atoms as they stand, with the guest taken away, over the untouched film. Its lasting change compares the last site with the first, each emptied and relaxed. Two of the film's atoms count as bonded up to 0.33 Å over their covalent radii's sum, unless both are Si, Ge, B or P and they share two or more N, O or C neighbours. A bond is listed as broken or made only if their distance also changes by over 0.5 Å, and a metal's contacts with metals, Si or Ge aren't listed.", "this_charge's_mean_energy_over_the_stablest_at_mid-gap_eV": {"r²SCAN": 0.0, "HSE06": 0.0}, "mean_barrier_eV": {"r²SCAN": 1.84, "r²SCAN+rVV10": 1.82, "PBEsol": 1.67, "HSE06": 1.91, "DD-PBE0": 1.93}, "methods_spread_percent_of_r²SCAN's": 14, "methods_agree_on_the_cells'_order": true, "rates": {"about": "log₁₀ of the rate a second of such a move, from each method's mean barrier, with an assumed prefactor of 10¹³ a second, no field, and the film and the charge unchanged. An error of 0.2 eV is 1.5 powers of ten at 400 °C.", "100 °C": {"r²SCAN": -11.9, "r²SCAN+rVV10": -11.6, "PBEsol": -9.6, "HSE06": -12.8, "DD-PBE0": -13.1, "r²SCAN's_slowest_and_fastest_cells": [-16.6, -5.7]}, "400 °C": {"r²SCAN": -0.8, "r²SCAN+rVV10": -0.6, "PBEsol": 0.5, "HSE06": -1.3, "DD-PBE0": -1.4, "r²SCAN's_slowest_and_fastest_cells": [-3.4, 2.6]}}, "by_cell": {"cell 1": {"search": "275 pulls and 13 bands met 114 sites and 24 converged saddles, in 9,318 force calls, of which the last 4,174 gained little or nothing.", "barrier_eV": {"r²SCAN": 1.94, "r²SCAN+rVV10": 1.93, "PBEsol": 1.82, "HSE06": 2.06, "DD-PBE0": 2.09}, "r²SCAN": {"lowest_site": {"film's_bonds_changed": {"broken": {"Hf–O": 2}, "made": {"Hf–O": 2}}, "neighbours_Å": "O 1.93, O 1.93, O 2.28, O 2.37, O 2.43", "guest's_Bader_charge_e": 1.46, "cell's_moment_μB": 4.0, "guest's_Hirshfeld_moment_μB": 3.64, "highest_filled_level": {"over_the_film's_valence_edge_eV": 1.35, "share_on_the_guest": 0.9}, "lowest_empty_level": {"over_the_film's_valence_edge_eV": 2.83, "share_on_the_guest": 0.86}, "film's_strain_energy_eV": 2.2, "atoms_within_3.6_Å_of_the_guest_xyz": "O 1.13 -1.56 -0.16; O 0.12 1.87 -0.50; O -0.46 0.28 2.22; O -1.06 -0.81 -1.96; O 1.57 0.29 -1.83; Si 2.45 -0.77 -0.97; O 3.15 -0.26 0.47; Si -0.47 3.18 0.26; Si -2.23 0.24 -2.44; Hf 0.63 1.87 -2.66; O -1.52 1.68 -2.47; Si 0.76 -0.22 3.26; Si -1.53 1.56 2.59; O 1.72 -1.40 2.59; O -0.91 2.79 1.75; O -0.55 -2.99 1.72; Hf 1.36 -3.05 1.22; O -3.35 0.26 -1.30"}, "highest_top": {"distance_from_the_lowest_site_Å": 3.7, "film's_bonds_changed_since_then": {"broken": {"Hf–O": 1, "Si–O": 1}, "made": {"Hf–O": 1}}, "neighbours_Å": "O 1.99, O 2.03, O 2.23, O 2.31, O 2.35", "guest's_Bader_charge_e": 1.43, "cell's_moment_μB": 4.0, "guest's_Hirshfeld_moment_μB": 3.63, "highest_filled_level": {"over_the_film's_valence_edge_eV": 0.23, "share_on_the_guest": 0.82}, "lowest_empty_level": {"over_the_film's_valence_edge_eV": 1.78, "share_on_the_guest": 0.85}, "film's_strain_energy_eV": 2.75, "atoms_within_3.6_Å_of_the_guest_xyz": "O 0.17 0.31 -1.96; O -0.13 0.86 1.83; O -1.52 -1.04 1.26; O 2.16 -0.81 -0.04; O 1.40 1.89 0.01; Hf 1.95 0.80 1.61; Si -1.34 0.02 2.53; O 0.60 -2.91 0.72; O -2.02 -1.53 -1.93; Si -0.55 1.56 -2.78; O 1.88 -1.05 2.54; Hf -0.14 -1.54 -3.00; Hf -2.90 -2.06 0.17"}, "hops": [{"top_eV": 1.94, "neighbours_at_the_top_Å": "O 1.99, O 2.03, O 2.23, O 2.31, O 2.35", "next_site_eV": 1.5, "neighbours_there_Å": "O 2.05, O 2.08, O 2.17, O 2.18, O 2.21", "guest_moves_Å": 4.6, "film's_largest_move_Å": 0.8, "lesser_sites_passed": 3}, {"top_eV": 1.79, "neighbours_at_the_top_Å": "O 1.86, O 1.91, O 2.06, O 2.15", "next_site_eV": 0.73, "neighbours_there_Å": "O 1.99, O 1.99, O 2.04, O 2.09", "guest_moves_Å": 3.1, "film's_largest_move_Å": 0.5, "lesser_sites_passed": 1}, {"top_eV": 1.19, "neighbours_at_the_top_Å": "O 1.97, O 2.00, O 2.08, O 2.32", "next_site_eV": 0.3, "neighbours_there_Å": "O 2.02, O 2.07, O 2.12, O 2.21, O 2.53", "guest_moves_Å": 2.7, "film's_largest_move_Å": 0.8, "lesser_sites_passed": 1}, {"top_eV": 0.7, "neighbours_at_the_top_Å": "O 1.93, O 2.11, O 2.15, O 2.38", "next_site_eV": 0.49, "neighbours_there_Å": "O 1.98, O 2.02, O 2.11, O 2.21", "guest_moves_Å": 1.8, "film's_largest_move_Å": 0.5}], "film's_bonds_changed_at_the_end": {"broken": {"Hf–O": 3}, "made": {"Hf–O": 3}}, "lasting_change_in_the_film_eV": -0.06}}, "cell 2": {"search": "192 pulls and 11 bands met 70 sites and 14 converged saddles, in 6,045 force calls, of which the last 3,788 gained little or nothing.", "barrier_eV": {"r²SCAN": 1.38, "r²SCAN+rVV10": 1.38, "PBEsol": 1.31, "HSE06": 1.42, "DD-PBE0": 1.43}, "r²SCAN": {"lowest_site": {"film's_bonds_changed": {"broken": {"Hf–O": 3}, "made": {"Hf–O": 2}}, "neighbours_Å": "O 2.00, O 2.06, O 2.11, O 2.30", "guest's_Bader_charge_e": 1.46, "cell's_moment_μB": 4.0, "guest's_Hirshfeld_moment_μB": 3.67, "highest_filled_level": {"over_the_film's_valence_edge_eV": 1.1, "share_on_the_guest": 0.92}, "lowest_empty_level": {"over_the_film's_valence_edge_eV": 2.64, "share_on_the_guest": 0.87}, "film's_strain_energy_eV": 2.84, "atoms_within_3.6_Å_of_the_guest_xyz": "O -1.68 -0.69 0.82; O -1.24 1.41 -0.86; O 1.59 0.89 -1.06; O 1.45 -1.25 1.28; O -0.27 0.07 -2.87; Si -1.50 1.11 -2.45; Hf -3.05 0.90 0.04; O -1.40 -2.40 -1.61; Si 2.77 1.67 -0.21; O 3.07 0.79 1.12; Si 0.96 -2.75 1.79; Si 3.04 -0.76 1.50"}, "highest_top": {"distance_from_the_lowest_site_Å": 8.6, "film's_bonds_changed_since_then": {"broken": {"Hf–O": 3}, "made": {"Hf–O": 3}}, "neighbours_Å": "O 2.05, O 2.07, O 2.07", "guest's_Bader_charge_e": 1.47, "cell's_moment_μB": 4.0, "guest's_Hirshfeld_moment_μB": 3.69, "highest_filled_level": {"over_the_film's_valence_edge_eV": 0.58, "share_on_the_guest": 0.9}, "lowest_empty_level": {"over_the_film's_valence_edge_eV": 2.05, "share_on_the_guest": 0.89}, "film's_strain_energy_eV": 3.1, "atoms_within_3.6_Å_of_the_guest_xyz": "O 0.35 -1.81 -0.89; O 1.26 0.08 1.64; O -0.47 2.01 0.01; O -1.95 -0.50 -1.75; O 2.61 -0.60 -0.92; O -1.21 0.21 2.55; Si 0.33 0.74 2.81; Si 1.90 -1.90 -1.51; Hf -0.70 -1.55 -2.80; Si 0.24 3.08 1.10; O 0.19 0.24 -3.37; O 0.39 2.32 2.53; O -1.90 -2.24 1.95"}, "hops": [{"top_eV": 1.15, "neighbours_at_the_top_Å": "O 1.86, O 1.88, O 2.54", "next_site_eV": 0.06, "neighbours_there_Å": "O 1.92, O 2.01, O 2.07, O 2.15", "guest_moves_Å": 3.3, "film's_largest_move_Å": 0.7, "lesser_sites_passed": 3}, {"top_eV": 0.41, "neighbours_at_the_top_Å": "O 1.97, O 2.05, O 2.24, O 2.40, O 2.46", "next_site_eV": 0.11, "neighbours_there_Å": "O 1.98, O 1.99, O 2.08, O 2.19", "guest_moves_Å": 2.5, "film's_largest_move_Å": 0.4, "lesser_sites_passed": 1}, {"top_eV": 1.24, "top_is": "the highest point of a pull or a band, as no saddle converged", "neighbours_at_the_top_Å": "O 1.88, O 1.92, O 2.30, O 2.36, O 2.41, Si 2.52", "next_site_eV": 0.88, "neighbours_there_Å": "O 1.96, O 2.03, O 2.18, O 2.19", "guest_moves_Å": 2.6, "film's_largest_move_Å": 0.7, "lesser_sites_passed": 1}, {"top_eV": 1.36, "neighbours_at_the_top_Å": "O 1.98, O 2.14, O 2.21, O 2.22, O 2.53, Hf 2.64", "next_site_eV": 0.38, "neighbours_there_Å": "O 1.91, O 1.94, O 2.05, O 2.19, O 2.48", "guest_moves_Å": 2.2, "film's_largest_move_Å": 0.8}, {"top_eV": 1.38, "top_is": "the highest point of a pull or a band, as no saddle converged", "neighbours_at_the_top_Å": "O 2.05, O 2.07, O 2.07", "next_site_eV": 1.05, "neighbours_there_Å": "O 1.93, O 1.98, O 2.15", "guest_moves_Å": 4.0, "film's_largest_move_Å": 0.8, "lesser_sites_passed": 2}, {"top_eV": 1.33, "neighbours_at_the_top_Å": "O 1.90, O 2.11, O 2.43, O 2.56", "next_site_eV": 0.98, "neighbours_there_Å": "O 1.91, O 2.03, O 2.25, O 2.25, O 2.38", "guest_moves_Å": 2.0, "film's_largest_move_Å": 0.6}], "film's_bonds_changed_at_the_end": {"broken": {"Hf–O": 2}, "made": {"Hf–O": 3}}, "lasting_change_in_the_film_eV": 0.0}}, "cell 3": {"search": "160 pulls and 6 bands met 58 sites and 16 converged saddles, in 5,418 force calls, of which the last 4,028 gained little or nothing.", "barrier_eV": {"r²SCAN": 2.2, "r²SCAN+rVV10": 2.16, "PBEsol": 1.89, "HSE06": 2.25, "DD-PBE0": 2.29}, "r²SCAN": {"lowest_site": {"film's_bonds_changed": {"broken": {"Hf–O": 1}}, "neighbours_Å": "O 1.91, O 1.94, O 1.94", "guest's_Bader_charge_e": 1.43, "cell's_moment_μB": 4.0, "guest's_Hirshfeld_moment_μB": 3.64, "highest_filled_level": {"over_the_film's_valence_edge_eV": 0.49, "share_on_the_guest": 0.91}, "lowest_empty_level": {"over_the_film's_valence_edge_eV": 2.65, "share_on_the_guest": 0.83}, "film's_strain_energy_eV": 1.99, "atoms_within_3.6_Å_of_the_guest_xyz": "O 0.26 1.13 1.52; O 0.66 -0.06 -1.82; O -1.20 -1.41 0.60; Si 2.32 -0.28 -1.74; O 2.81 0.69 -0.54; Si -2.53 -1.17 1.56; Si 1.16 0.81 2.88; O 2.64 -1.82 -1.41"}, "highest_top": {"distance_from_the_lowest_site_Å": 5.4, "film's_bonds_changed_since_then": {"broken": {"Hf–O": 1}, "made": {"Hf–O": 2}}, "neighbours_Å": "O 1.95, O 1.97, O 1.97", "guest's_Bader_charge_e": 1.41, "cell's_moment_μB": 4.0, "guest's_Hirshfeld_moment_μB": 3.6, "highest_filled_level": {"over_the_film's_valence_edge_eV": 0.74, "share_on_the_guest": 0.85}, "lowest_empty_level": {"over_the_film's_valence_edge_eV": 2.19, "share_on_the_guest": 0.82}, "film's_strain_energy_eV": 3.11, "atoms_within_3.6_Å_of_the_guest_xyz": "O 0.47 -1.29 -1.39; O 1.07 0.67 1.50; O -1.03 1.37 -0.98; O 1.94 -1.63 0.70; O 1.56 1.20 -1.84; Hf -0.04 0.45 -2.69; Si 2.46 -0.22 1.31; Si 1.69 -2.29 -0.79; O -1.63 0.24 2.66; Si -2.46 2.09 -0.62; Hf -0.10 1.37 3.02; O -3.26 1.00 0.27; O 3.40 0.46 0.23; O -2.05 -0.04 -2.90"}, "hops": [{"top_eV": 0.83, "neighbours_at_the_top_Å": "O 1.93, O 1.96, O 2.02", "next_site_eV": 0.16, "neighbours_there_Å": "O 2.04, O 2.04, O 2.09, O 2.17", "guest_moves_Å": 3.5, "film's_largest_move_Å": 0.5, "lesser_sites_passed": 4}, {"top_eV": 2.2, "neighbours_at_the_top_Å": "O 1.95, O 1.97, O 1.97", "next_site_eV": 1.32, "neighbours_there_Å": "O 1.91, O 1.95, O 2.01, O 2.40", "guest_moves_Å": 3.6, "film's_largest_move_Å": 0.6, "lesser_sites_passed": 1}, {"top_eV": 1.55, "neighbours_at_the_top_Å": "O 2.00, O 2.06, O 2.12, O 2.53", "next_site_eV": 0.9, "neighbours_there_Å": "O 1.91, O 1.91, O 1.98", "guest_moves_Å": 1.9, "film's_largest_move_Å": 0.3}, {"top_eV": 1.63, "neighbours_at_the_top_Å": "O 1.86, O 2.00, O 2.17, O 2.27", "next_site_eV": 0.21, "neighbours_there_Å": "O 2.02, O 2.04, O 2.18, O 2.21", "guest_moves_Å": 4.3, "film's_largest_move_Å": 0.4}, {"top_eV": 0.67, "neighbours_at_the_top_Å": "O 1.87, O 1.98, O 2.09", "next_site_eV": 0.0, "neighbours_there_Å": "O 1.91, O 1.94, O 1.94", "guest_moves_Å": 2.0, "film's_largest_move_Å": 0.4}], "film's_bonds_changed_at_the_end": "none", "lasting_change_in_the_film_eV": 0.0}}}, "doubts": ["Some of these results are doubtful; see the notes after them."], "notes_on_the_results": {"doubts": ["The highest top in cell 2 is the highest point of a pull or a band, as no saddle converged, so it's rough, and more often too high than too low."]}, "run_times": ["further relaxations at one charge, in r²SCAN at the searches' cutoff, in our DFT code, 3 runs (109 atoms): 191 to 246 s each on one H100.", "a stretch of the search for hops, in r²SCAN at the searches' cutoff, in our DFT code, 3 runs (109 atoms): 2,282 to 3,982 s each on one H100.", "bands that could complete a lower chain, in r²SCAN at the searches' cutoff, in our DFT code, 2 runs (109 atoms): 106 to 110 s each on one H100.", "single points in r²SCAN, with the search for lower states, in our DFT code, 10 runs (108 to 109 atoms): 184 to 1,448 s each on 8 vCPUs (AMD EPYC 9755).", "single points in r²SCAN, then r²SCAN+rVV10, then PBEsol, with the search for lower states, in our DFT code, 8 runs (109 atoms): 300 to 629 s each on 8 vCPUs (AMD EPYC 9755).", "single points in HSE06, then DD-PBE0, with the search for lower states, in our DFT code, 8 runs (109 atoms): 43 to 78 s each on one H100.", "relaxations of the film with the guest taken out, in r²SCAN at the searches' cutoff, in our DFT code, 3 runs (108 atoms): 293 to 450 s each on 4 vCPUs (AMD EPYC 9755)."]}